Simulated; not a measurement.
{"formula": "CsLa2CuTeS3", "space_group": "Cmcm", "property": "band gap", "method": {"name": "HSE06, without phonons or spin–orbit coupling, but for the values that name the coupling", "program": "dft", "known_error": "In our tests on 80 compounds of Cu or Ag, HSE06 missed the measured gap by 0.35 eV on average, and was usually too narrow."}, "notes": ["The change that spin–orbit coupling makes to the gap is from HSE06 made self-consistent with it.", "Coordinates of k are in the reciprocal axes of the conventional cell."], "structure": {"cell": {"a": 4.317, "b": 15.162, "c": 14.371}, "sites": [["Cs", "4c", 0, 0.0964, 0.25], ["La", "8f", 0, 0.3528, 0.0654], ["Cu", "4c", 0, 0.8238, 0.25], ["Te", "4a", 0, 0, 0], ["S", "4c", 0, 0.4058, 0.25], ["S", "8f", 0, 0.2606, 0.6137]], "relaxed_in": "r²SCAN+rVV10", "starting_structure": "a calculated one from the Open Quantum Materials Database"}, "values": {"band_gap_eV": 2.24, "gap_type": "indirect", "valence_top_at": "zone-boundary point k = (0, 1, 0.5)", "conduction_bottom_at": "zone-boundary point k = (0, 1, 0)", "least_direct_gap_eV": 2.34, "least_direct_gap_at": "zone-boundary point k = (0, 1, 0)", "band_gap_with_spin_orbit_eV": 2.22, "least_direct_gap_with_spin_orbit_eV": 2.32}, "ground_state": {"method": "r²SCAN+rVV10", "program": "dft", "energy_above_hull_meV_per_atom": 12, "band_gap_eV": 1.52, "band_gap_with_spin_orbit_eV": 1.51, "magnetic_order": "none"}, "notes_on_the_results": {"notes": ["At their nearest, the two edges' k-points lie 0.22 Å⁻¹ apart."]}, "run_times": {"this_property": ["HSE06 single point with band energies, 2 runs (16 atoms): 13 s (12 k-points, bands at 2 k-points) and 19 s (24 k-points, bands at 4 k-points) on 16 vCPUs (AMD EPYC).", "HSE06+SOC single point with band energies (16 atoms, 12 k-points, bands at 2 k-points): 79 s on 32 vCPUs (Intel Xeon).", "Together these used 51 vCPU-minutes."]}}